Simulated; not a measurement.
{"formula": "InAsSe3", "space_group": "C2/m", "property": "point defect", "of": {"defect": "Sn on As's site"}, "method": {"name": "r²SCAN+rVV10 supercell at one k-point, searched from several starting structures in PBEsol, corrected for its size, and set against HSE06's band edges", "program": "VASP 6.6.1, with our DFT code for the band edges and the permittivity, and pydefect 0.10.1 for the correction"}, "notes": ["Charges from +1 to −1 were calculated, in a supercell of 50 atoms whose images lie 10.6 Å apart. There, at one mean-value k-point, away from Γ, VASP relaxed nine defect structures with PBEsol, and then, with r²SCAN+rVV10, the best at each charge that the defect held. A relaxation stops, often at its first step in the second functional, once it is predicted to gain under 4 meV more in the first or 8 meV in the second, and that gain is counted. One that runs out of steps may have up to 50 meV left. The size correction (after Kumagai and Oba) uses a static permittivity of 5.8 to 12.4 by axis, from our DFT code's perturbation theory with r²SCAN. That functional gives this crystal a direct gap of only 0.45 eV, so the permittivity is a rough one, from a coarse k-mesh that avoids the points of high symmetry.", "Only the nearest neighbours are listed, so longer bonds may be left out."], "caution": "Some of these results are doubtful; see the notes after them.", "values": {"host_band_gap_eV": 0.88, "stable_charges": [1, -1], "further_charges_may_be_stable": true, "transition_levels": [{"charges": "+1/-1", "above_valence_band_eV": 0.41, "below_conduction_band_eV": 0.47}], "formation_energy_with_fermi_level_at_valence_band_top_eV": {"+1": 0.13, "0": 0.56, "-1": 0.95}, "formation_energy_with_fermi_level_in_mid_gap_eV": 0.51, "growth_for_these_energies": {"favours_the_defect": "most", "chemical_potentials_from_elements_at_0_K_eV": {"Sn": -0.87, "As": 0.0}, "in_equilibrium_with": ["the phases into which the crystal would decompose, in its place", "elemental As", "solid As₂Se₃ from the Materials Project", "solid SnSe₂ from the Materials Project"]}, "capture_of_a_carrier": {"charge_before": 0, "captures": "electron", "zero_phonon_line_eV": 0.49, "relaxation_energy_eV": 0.45, "mean_phonon_energy_meV": 17, "huang_rhys_factor": 26.4, "classical_barrier_to_nonradiative_capture_eV": 0.0, "emission_peak_if_radiative_eV": null, "emission_width_at_300_K_eV": null}}, "structure": {"cell": {"a": 16.908, "b": 3.679, "c": 10.614, "beta": 117.26}, "sites": [["In", "4i", 0.1568, 0, 0.3894], ["As", "4i", 0.441, 0, 0.2337], ["Se", "4i", 0.1451, 0, 0.9233], ["Se", "4i", 0.3182, 0, 0.4097], ["Se", "4i", 0.4313, 0, 0.8148]], "relaxed_in": "r²SCAN+rVV10", "starting_structure": "a calculated one from the Alexandria database"}, "ground_state": {"method": "r²SCAN+rVV10", "program": "our DFT code", "energy_above_hull_meV_per_atom": 102, "magnetic_order": "none"}, "notes_on_the_results": {"notes": ["Aligned by the mean electrostatic potential, HSE06's valence-band top lies 0.20 eV below r²SCAN+rVV10's, and its conduction-band bottom 0.29 eV above r²SCAN+rVV10's, whose gap is 0.39 eV with the supercell's settings. Unless it is said below, a deep level stays put while those edges move, so its depth changes by that edge's shift.", "The level (+1/−1) takes more than one electron at once, but there the charge 0 lies 0.03 eV higher, so near that a negative U isn't shown.", "At a charge of −1, it has 4 Se at 2.73 to 3.26 Å, where As had 4 Se at 2.44 to 3.37 Å, and lies 0.3 Å off the site. At a charge of +1, it has 4 Se at 2.57 to 2.60 Å, where As had 3 Se at 2.45 Å, and lies 0.9 Å off the site, and one Se atom has moved 0.9 Å towards the defect's site.", "These energies put the crystal 102 meV per atom above its competing phases of other formulas, so it is taken as level with them, which narrows the chemical potentials' range or fixes them.", "At a charge of 0 the defect can capture an electron from the conduction-band bottom, which frees 0.49 eV. The atoms then move, by 7.2 amu^½ Å in mass-weighted distance, and give 0.45 eV to phonons, so the emission peaks at 0.04 eV. Of that relaxation, 0.07 eV is the correction for the cell's size, mostly for the ions' polarisation beyond it. The motion and its forces are only those within the cell. By the forces that set off that motion, the phonons' mean energy is 17 meV, and so the Huang–Rhys factor is 26. That makes the band 0.21 eV wide at half its height in the cold, and 0.37 eV at 300 K. The two states' parabolas cross 0.00 eV up, which is the classical barrier to capture without light. Any error in HSE06's gap passes into these energies. This capture is at the level (0/−1), 0.38 eV above the valence-band top and 0.49 eV below the conduction-band bottom. That isn't among the levels above, since the state at a charge of 0 misses being stable by 0.03 eV where it comes nearest. In that state, with one unpaired electron and 51% of the atoms' spin on one Sn and one Se, it has 4 Se at 2.64 to 3.08 Å, where As had 3 Se at 2.45 Å, and lies 0.3 Å off the site. Stiff modes rule the phonons' mean energy, so the Huang–Rhys factor is a lower bound. By these energies so much of what the capture frees goes to phonons that it would hardly give light, so its peak and width are only for information. In our tests in GaN, this method's emission peaks were 0.15 to 0.9 eV too low.", "No growth is in equilibrium with so unstable a crystal. Its own atoms' chemical potentials are on average 0.10 eV higher than those that are used, and one element's may be many times that, which would shift the formation energies, but not the levels.", "The remaining notes are on the crystal's structure and ground state.", "In r²SCAN+rVV10, a gap as narrow as this crystal's is often half the real one, or less."], "on_the_method": {"known_error": "Twenty donors' levels were 0.15 eV from measured ones on average, but the seven deeper than 0.1 eV were 0.4 off and the worst 1.4; formation energies were 0.5 eV off for Schottky and Frenkel pairs, nearly all in halides, and a like calculation of neutral oxygen vacancies was 0.8 eV off."}}, "run_times": {"this_property": ["Our DFT code, r²SCAN single point, 2 runs (10 atoms): 11 s (36 k-points) and 21 s (144 k-points) on 4 vCPUs (AMD EPYC).", "Our DFT code, r²SCAN single point with band energies, 2 runs (10 atoms, 81 k-points): 9 s (bands at 52 k-points) and 15 s (bands at 132 k-points) on 16 vCPUs (AMD EPYC).", "Our DFT code, r²SCAN single point with band energies, 3 runs (10 atoms, 81 k-points, bands at 10 k-points): 13 to 17 s each on 4 vCPUs (AMD EPYC), summing to 44 s.", "Our DFT code, HSE06 single point with band energies (10 atoms, 81 k-points, bands at 8 k-points): 4.2 min on 16 vCPUs (AMD EPYC).", "Our DFT code, r²SCAN single point with band energies (10 atoms, 81 k-points, bands at 4 k-points): 19 s on 4 vCPUs (Intel Xeon).", "Our DFT code, r²SCAN DFPT permittivity and Born charges with their ground state (10 atoms, 36 k-points): 2.7 min on 16 vCPUs (AMD EPYC).", "Our DFT code, r²SCAN DFPT Γ-point phonons with their ground state (10 atoms, 36 k-points): 16 min on 16 vCPUs (Intel Xeon).", "pydefect, finite-size charge corrections, 11 runs: 3 s each on 4 vCPUs (AMD EPYC), summing to 33 s.", "Its runs, timed or not, include those on the perfect crystal, and any on an element, but not those behind its hull of competing phases."]}}